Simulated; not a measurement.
{"formula": "SrAu3Al3", "space_group": "P2_1/m", "property": "optical response and colour of a metal", "method": {"name": "r²SCAN", "program": "dft", "known_error": "In our tests on 21 metals, its reflectance near 633 nm missed the measured one by 4 percentage points in the median, but by 19 to 28 in copper, TiN and AuAl₂, and in an earlier test by 38 in VN."}, "notes": ["The spectrum is that of independent particles, without local fields or spin–orbit coupling. The free electrons' damping isn't calculated, but taken as 0.1 eV. The transitions between bands are smeared by 0.1 eV, and their lifetimes, which would smooth peaks and dips, are left out.", "A reflectance is a flat surface's at normal incidence, and the colour is that of its mirror reflection in daylight. They and ε are means over polarisations. The film is free-standing and has that mean ε, and the sunlight is AM1.5G. The sphere is far smaller than the wavelength, and a value for a range is a mean over photon energy.", "r²SCAN puts the filled d bands of Au too high, so any transitions from them begin too low, in a true metal by some tenths of an eV.", "The lowest plasmon is taken as the first energy at which ε₁ rises through zero with an ε₂ under 2, or under 5 if that zero is sharp. The strongest peak of energy loss can lie far higher. Over 8 eV ε₁ often grazes zero, so the plasmon can be many eV wide, and another zero could have counted. Its energy hasn't been tested against measurement."], "structure": {"cell": {"a": 7.597, "b": 4.533, "c": 9.177, "beta": 111.99}, "sites": [["Sr", "2e", 0.0597, 0.25, 0.2173], ["Au", "2e", 0.3027, 0.25, 0.9745], ["Au", "2e", 0.5664, 0.25, 0.6063], ["Au", "2e", 0.8723, 0.25, 0.4723], ["Al", "2e", 0.2284, 0.25, 0.6764], ["Al", "2e", 0.5247, 0.25, 0.294], ["Al", "2e", 0.6157, 0.25, 0.8996]], "relaxed_in": "r²SCAN", "starting_structure": "a calculated one from the Alexandria database"}, "values": {"unscreened_plasma_energy_of_free_electrons_eV": 4.66, "least_unscreened_plasma_energy_over_polarisations_eV": 2.84, "polarisation_of_plasmon_and_onset": "in the direction in which the crystal conducts best", "lowest_plasmon_eV": 10.56, "interband_onset_eV": null, "reflectance_percent": {"450 nm": 52, "550 nm": 56, "633 nm": 66, "650 nm": 67}, "permittivity_at_633_nm": {"ε1": -8.5, "ε2": 13}, "interband_ε2": {"0.5 eV": 86, "0.75 eV": 50, "1 eV": 32, "1.25 eV": 28, "1.5 eV": 20, "2 eV": 12, "3 eV": 11, "5 eV": 4.6}, "plasmonic_quality_−ε1/ε2_at_633_nm": 0.66, "colour_CIELAB": {"L*": 81, "a*": 6, "b*": 6, "C*": 8}, "sunlight_absorbed_by_an_opaque_piece_percent": 33, "daylight_through_a_10_nm_film_percent": 35, "width_of_hyperbolic_range_eV": 0.0, "absorption_of_a_small_sphere_in_water_um2_per_um3": {"400 to 700 nm": 20, "700 to 1350 nm": 4.0}, "mean_interband_ε2_from_800_to_2500_nm": 39}, "ground_state": {"method": "r²SCAN", "program": "dft", "energy_above_hull_meV_per_atom": 95, "magnetic_order": "none"}, "notes_on_the_results": {"notes": ["The free electrons' plasma energy is 4.66 eV (5.7 along b, 4.9 nearly perpendicular to the ab plane and 2.8 at 4° from a). The plasmon is given for light polarised in the direction in which the crystal conducts best. With the transitions between bands, the lowest plasmon lies at 10.56 eV, where that polarisation's ε₁ rises through zero and ε₂, with the free electrons' part, is 1.7.", "For light polarised in the direction in which the crystal conducts best, the ε₂ of the transitions between bands is already over 1 at 0.3 eV, the lowest energy that is looked at, so no onset is given. A clear window, in which it stays under 1 just above the plasmon, is looked for only where the plasmon lies under 5 eV.", "At 633 nm, by axis, ε is −17 + 12i along b, −11 + 9.0i at 4° from c and 2.4 + 17i nearly perpendicular to the bc plane. Depending on the polarisation, the reflectance runs from 51 to 77%, a contrast of 26 points.", "The absorption of a small sphere of it in water has no strong, clear peak between 0.5 and 5 eV, but rises to 102 μm² per μm³ by 5 eV. The sphere's plasmon needs ε₁ near −3.5 and a small ε₂.", "From 1.72 eV to 3.12 eV, ε₁ is negative for one polarisation and positive for another, and that is the widest of several such stretches. But to count as hyperbolic it has to be larger in size than ε₂ in both, and no such range is 0.05 eV wide. Within that stretch it comes nearest at 2.44 eV, where ε is −7.8 + 11i along b and 3.3 + 13i at 37° from a.", "The remaining notes are on the crystal's structure and ground state.", "Another structure of this formula, one built by analogy with a form of SrAu₃In₃, in space group Pmmn, lies 79 meV per atom below the crystal."]}, "run_times": {"this_property": ["r²SCAN single point with independent-particle optics (14 atoms, 200 k-points, 100-point k-mesh for the optics, 172 bands, k·p interpolation between the k-points): 64 s on 16 vCPUs (Intel Xeon)."]}}